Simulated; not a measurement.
{"property": "adsorption energy", "adsorbate": "COS", "adsorbate_name": "carbonyl sulfide", "adsorbate_formula": "COS", "surface": "bare α-Al₂O₃(0001)", "series": ["Adsorption of COS on bare oxides, changing the oxide", "Adsorption of COS on α-Al₂O₃(0001), changing how the surface is ended"], "definition": "The energy of the slab with one adsorbate, less those of the relaxed clean slab and the free adsorbate, so that a negative one means binding. It has no zero-point, thermal or spin–orbit term.", "method": "Plane-wave PAW DFT in our DFT code, with a dipole correction and Gaussian smearing of 0.01 eV, extrapolated to none. r²SCAN+rVV10 relaxed the slabs at a cutoff of 570 eV with the Γ point. rev-vdW-DF2, RPBE-D3, HSE06-D3 and ωB97M-V are self-consistent single points on those structures, at 510 eV (570 for ωB97M-V). D3 is the dftd3 library's, with zero damping for RPBE and Becke–Johnson damping for HSE06. VASP 6.6.1 repeated the main single points at 600 eV, from two starts of the spins and with a free moment. The free adsorbate is in a box, at Γ. Our DFT code's cutoffs are the middle of a smooth edge, and its single points have its search for lower electronic states. The slab's runs have no spin, and that with the adsorbate was tested for a magnetic state.", "slab": "The slab was cut from the bulk crystal, with 4 Al–O₃–Al layers, of which the lowest is held. Its back is bare and relaxed. Its cell has 56 Al and 84 O, and one adsorbate on one side, which is 0.73 per nm².", "search": "The learned potential PET-MAD with D3 proposed poses from 80 starts and 24 further moves. DFT took a few steps in 9 trials, and went on to relax 3. The search was for the whole molecule, and didn't look for its reactions, whose products may lie much lower. Starts were put in contact, so a barrier may lie between the gas and a structure here.", "known_errors": "Against 25 measured energies of small molecules on bare MgO, TiO₂ and ZnO, r²SCAN+rVV10 passed our check. It missed them by 0.12 eV on average (20% of their mean), always binding too strongly, and changes between like cases by 0.08 eV (23%). The other methods' errors in the energies were 9% in rev-vdW-DF2, 17% in RPBE-D3, 24% in HSE06-D3 and 19% in ωB97M-V. None of those adsorbates had S, so this case counts as unchecked. In 76 adsorptions of molecules on silicon and, less often, its oxide and nitride, mostly weak ones, the mean differences from our values corrected to CCSD(T) were 8% (0.05 eV) for r²SCAN+rVV10, 10% for rev-vdW-DF2, 12% for ωB97M-V, 15% for RPBE-D3 and 17% for HSE06-D3. In 70 random cases, two searches that were at least as thorough as this one differed by over 0.05 eV in five (by up to 1.2 eV, or about 50%), and in a sixth only one of them found a minimum with the molecule whole. So a lower structure is missed in a few per cent or more. In 25 cases, 1.3 to 2 times the area moved the energy by 0.02 eV on average (1%), and 0.19 at most. In 27 cases on nine crystalline faces, a slab half as thick again moved it by 0.01 eV on average (1%) and 0.08 at most, but on rutile TiO₂(110) the thickness moved it by up to 0.3 eV (12%).", "adsorption_energy_eV": {"r²SCAN+rVV10": -1.5, "rev-vdW-DF2": -1.37, "RPBE-D3": -1.16, "HSE06-D3": -1.59, "ωB97M-V": -1.51, "r²SCAN+rVV10 in VASP": -1.5}, "agreement": "The 5 functionals agree on the sign. They span 0.43 eV, or 29% of r²SCAN+rVV10's value.", "log10_of_the_desorption_rate_per_s": {"about": "Only an estimate, which takes the binding energy for the barrier. Its prefactor of 1e16 per second is assumed, and could be off by two or three powers of ten. Each 0.1 eV of error in the energy is about another, and r²SCAN+rVV10 mostly binds too strongly, so the true rate is probably higher, and may lie outside the range. A reaction may come first.", "150 °C": {"r²SCAN+rVV10": -2, "range_over_the_functionals": [-3, 2]}, "300 °C": {"r²SCAN+rVV10": 3, "range_over_the_functionals": [2, 6]}}, "in_r²SCAN+rVV10": {"geometry": {"about": "A bond here is a distance within 0.4 Å of the sum of two covalent radii, or 0.3 Å with H.", "binding": "Its C is bonded to 1 O of the surface; its S is bonded to 1 Al of the surface; its O is bonded to 1 Al of the surface.", "bonds_to_the_surface": {"adsorbate C (which had bonds to 1 O and 1 S) to surface O (which had bonds to 3 Al)": {"ang": [1.37], "bond_index_ICOBI": [1.03]}, "adsorbate S (which had bonds to 1 C) to surface Al (which had bonds to 3 O)": {"ang": [2.29], "bond_index_ICOBI": [0.68]}, "adsorbate O (which had bonds to 1 C) to surface Al (which had bonds to 3 O)": {"ang": [1.95], "bond_index_ICOBI": [0.38]}}, "height_of_its_lowest_C_over_the_outermost_Al_and_O_ang": 1.56, "its_most_changed_bonds_free_and_adsorbed_ang": {"S–C": [[1.557, 1.721]], "C–O": [[1.158, 1.24]]}, "angles_free_and_adsorbed_deg": {"at its bonded C": [[180.0], [126.1]]}, "largest_move_in_the_slab_but_for_H_ang": {"Al": 0.55}, "shortest_distance_to_its_periodic_images_ang": 10.22}, "parts_of_the_energy_eV": {"straining_the_slab": 2.36, "straining_the_adsorbate": 2.34, "joining_the_two_in_those_shapes": -6.2}, "rVV10's_term_within_the_whole_eV": -0.24, "bader_charges_e": {"net_on_the_adsorbate's_atoms": -0.31, "at_its_closest_bonds_before_and_after": {"adsorbate C (which had bonds to 1 O and 1 S)": [0.57, 1.34], "surface O (which had bonds to 3 Al)": [-1.71, -1.43], "adsorbate S (which had bonds to 1 C)": [0.56, -0.34], "adsorbate O (which had bonds to 1 C)": [-1.13, -1.31]}}, "dipole_of_the_free_adsorbate_debye": 0.8, "shift_of_the_vacuum_level_on_adsorption_eV": 0.23, "vibrations": {"about": "Harmonic and unscaled. The slab is fixed but for atoms bonded to the adsorbate (unless 6.5 or more times as heavy as their partner), so some modes are partly the slab's. The zero-point change is with all of it fixed. The adsorbed list has only modes with over 12% of their kinetic energy on the adsorbate, so it may lack the Al–S stretching against the surface, in which mostly the slab's lighter atom moves. Modes against the surface are rough, and those under 100 cm⁻¹ aren't listed.", "free_per_cm": [2116, 891, 528, 527], "adsorbed_per_cm": [1575, 1096, 823, 703, 658, 597, 554, 401, 374, 366, 261, 230, 195, 184], "change_of_zero_point_energy_on_adsorption_eV": 0.08}, "other_relaxed_structures": [{"binding": "Its C is bonded to 1 O of the surface; its O is bonded to 1 Al of the surface; its S is bonded to 1 Al of the surface.", "closest_bonds": ["adsorbate C (which had bonds to 1 O and 1 S) to surface O (which had bonds to 3 Al), 1.37 Å", "adsorbate O (which had bonds to 1 C) to surface Al (which had bonds to 3 O), 1.84 Å"], "energy_from_the_same_zero_eV": -1.45}, {"binding": "Its O is bonded to 1 Al of the surface.", "closest_bonds": ["adsorbate O (which had bonds to 1 C) to surface Al (which had bonds to 3 O), 2.00 Å"], "energy_from_the_same_zero_eV": -0.74}], "structure": {"about": "In Å, from the slab's nearest atom, with z along the outward normal.", "cell_ang": [[12.576, 0.0, 0.0], [-6.288, 10.891, 0.0], [0.0, 0.0, 24.0]], "adsorbate": ["O 1.53 -0.62 1.60", "C 0.39 -0.22 1.29", "S -0.89 0.13 2.40"], "nearest_atoms_of_the_slab": ["O 0.00 0.00 0.00", "Al 2.73 -1.02 0.12", "Al -1.79 0.56 0.33", "O 1.54 -2.11 -0.49", "O 2.59 0.60 -0.43", "Al 1.10 1.06 -1.27", "O -0.97 -2.47 -0.37", "O 0.68 2.53 -0.33", "Al 0.19 -1.68 -1.66", "O -2.90 -0.53 -0.35", "O 4.31 -1.61 -0.29", "O -1.91 2.13 -0.32"]}}, "orbital_levels_from_the_vacuum_eV": {"about": "A thin slab's edges differ from a thick crystal's, and may be those of either face. An empty level within 1.2 eV of the vacuum is left out.", "r²SCAN+rVV10": {"clean_slab_over_the_whole_zone": {"highest_filled": -6.63, "lowest_empty": -1.29}, "free_adsorbate": {"highest_filled": -7.72, "lowest_empty": -1.66}, "with_the_adsorbate_on_the_mesh": {"highest_filled": -6.71, "lowest_empty": -2.17, "shares_of_those_on_the_adsorbate": [0.07, 0.85]}}, "HSE06": {"clean_slab_over_the_whole_zone": {"highest_filled": -7.37}, "free_adsorbate": {"highest_filled": -8.29, "lowest_empty": -1.34}, "with_the_adsorbate_on_the_mesh": {"highest_filled": -7.46, "lowest_empty": -1.73, "shares_of_those_on_the_adsorbate": [0.27, 0.84]}}}, "runs_below": "They are those on the slab with its adsorbate, and any that ran out of memory. The references' had like inputs, and are left out with their warnings. The first steps were stopped after six on purpose, which our DFT code can call a failure.", "run_times": ["search for poses with the learned potential PET-MAD-S 1.6.0 and D3 (143 atoms): 663 s on 16 vCPUs (Intel Xeon).", "r²SCAN+rVV10 first steps from several poses in our DFT code, 3 runs (143 atoms): 56 to 448 s each on 8 vCPUs (AMD EPYC, Intel Xeon).", "r²SCAN+rVV10 relaxation in our DFT code (143 atoms): 89 s on 8 vCPUs (AMD EPYC).", "r²SCAN+rVV10 forces at displaced structures, for vibrations, in our DFT code (143 atoms): 1,177 s on 8 vCPUs (AMD EPYC).", "r²SCAN+rVV10 single point in our DFT code, 3 runs (143 atoms): 65 to 189 s each on 8 vCPUs (AMD EPYC).", "rev-vdW-DF2 and RPBE single points in our DFT code (143 atoms): 27 s on 8 vCPUs (AMD EPYC).", "HSE06 single point in our DFT code (143 atoms): 13 s on one H200.", "ωB97M-V single point in our DFT code (143 atoms): 16 s on one H200."]}